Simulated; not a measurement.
{"formula": "La2GeSi3", "space_group": "Pmm2", "property": "optical response and colour of a metal", "method": {"name": "r²SCAN", "program": "dft", "known_error": "In our tests on 21 metals, its reflectance near 633 nm missed the measured one by 4 percentage points in the median, but by 19 to 28 in copper, TiN and AuAl₂, and in an earlier test by 38 in VN."}, "notes": ["The spectrum is that of independent particles, without local fields or spin–orbit coupling. The free electrons' damping isn't calculated, but taken as 0.1 eV. The transitions between bands are smeared by 0.1 eV, and their lifetimes, which would smooth peaks and dips, are left out.", "A reflectance is a flat surface's at normal incidence, and the colour is that of its mirror reflection in daylight. They and ε are means over polarisations. The film is free-standing and has that mean ε, and the sunlight is AM1.5G. The sphere is far smaller than the wavelength, and a value for a range is a mean over photon energy.", "r²SCAN misplaces the f levels of La, so the transitions from or to them are unreliable.", "The lowest plasmon is taken as the first energy at which ε₁ rises through zero with an ε₂ under 2, or under 5 if that zero is sharp. The strongest peak of energy loss can lie far higher. Over 8 eV ε₁ often grazes zero, so the plasmon can be many eV wide, and another zero could have counted. Its energy hasn't been tested against measurement."], "caution": "The crystal's structure or ground state is in some doubt; see the notes after the results.", "structure": {"cell": {"a": 4.059, "b": 4.399, "c": 7.52}, "sites": [["La", "1a", 0, 0, 0], ["La", "1c", 0.5, 0, 0.4909], ["Ge", "1b", 0, 0.5, 0.6592], ["Si", "1b", 0, 0.5, 0.3223], ["Si", "1d", 0.5, 0.5, 0.1626], ["Si", "1d", 0.5, 0.5, 0.8449]], "relaxed_in": "r²SCAN", "starting_structure": "a calculated one from the Alexandria database"}, "values": {"unscreened_plasma_energy_of_free_electrons_eV": 5.25, "least_unscreened_plasma_energy_over_polarisations_eV": 3.76, "polarisation_of_plasmon_and_onset": "along c", "lowest_plasmon_eV": 13.81, "interband_onset_eV": null, "reflectance_percent": {"450 nm": 52, "550 nm": 58, "633 nm": 61, "650 nm": 62}, "permittivity_at_633_nm": {"ε1": -9.5, "ε2": 16}, "interband_ε2": {"0.5 eV": 66, "0.75 eV": 43, "1 eV": 39, "1.25 eV": 31, "1.5 eV": 25, "2 eV": 15, "3 eV": 9.8, "5 eV": 7.7}, "plasmonic_quality_−ε1/ε2_at_633_nm": 0.59, "colour_CIELAB": {"L*": 81, "a*": -1, "b*": 6, "C*": 6}, "sunlight_absorbed_by_an_opaque_piece_percent": 36, "daylight_through_a_10_nm_film_percent": 30, "width_of_hyperbolic_range_eV": 0.0, "absorption_of_a_small_sphere_in_water_um2_per_um3": {"400 to 700 nm": 18, "700 to 1350 nm": 4.7}, "mean_interband_ε2_from_800_to_2500_nm": 39}, "ground_state": {"method": "r²SCAN", "program": "dft", "energy_above_hull_meV_per_atom": 51, "magnetic_order": "none"}, "notes_on_the_results": {"notes": ["The free electrons' plasma energy is 5.25 eV (5.5 along a, 3.8 along b and 6.2 along c). The plasmon is given for light polarised along c, where the crystal conducts best. With the transitions between bands, the lowest plasmon lies at 13.81 eV, where that polarisation's ε₁ rises through zero and ε₂, with the free electrons' part, is 0.26.", "Up to 8 eV, the mean ε₂ of the transitions between bands has a local peak of 12 at 4.0 eV. For light polarised along c, the ε₂ of the transitions between bands is already over 1 at 0.3 eV, the lowest energy that is looked at, so no onset is given. A clear window, in which it stays under 1 just above the plasmon, is looked for only where the plasmon lies under 5 eV.", "At 633 nm, by axis, ε is −9.5 + 17i along a, 0.99 + 11i along b and −20 + 19i along c. Depending on the polarisation, it reflects 64% along a, 42% along b and 76% along c, a contrast of 34 points.", "The absorption of a small sphere of it in water has no strong, clear peak between 0.5 and 5 eV, but rises to 69 μm² per μm³ by 5 eV. The sphere's plasmon needs ε₁ near −3.5 and a small ε₂.", "From 1.87 eV to 4.38 eV, ε₁ is negative for one polarisation and positive for another, and that is the widest of several such stretches. But to count as hyperbolic it has to be larger in size than ε₂ in both, and no such range is 0.05 eV wide. Within that stretch it comes nearest at 2.96 eV, where ε is −0.90 + 10i along a, 5.0 + 11i along b and −6.6 + 8.3i along c.", "The remaining notes are on the crystal's structure and ground state.", "Another structure of this formula, one from OQMD in space group Imm2, lies 36 meV per atom below the crystal."]}, "run_times": {"this_property": ["r²SCAN single point with independent-particle optics (6 atoms, 450 k-points, 225-point k-mesh for the optics, 88 bands, k·p interpolation between the k-points): 52 s on 4 vCPUs (Intel Xeon)."]}}